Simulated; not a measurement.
{"formula": "Ti2PdPtGa2", "space_group": "P-6m2", "property": "magnetic ground state among collinear orders", "method": {"name": "r²SCAN", "program": "dft", "known_error": "On metals with no moment on V to Ni or in an f shell in our tests, it told rightly whether a magnet has a net moment or is an antiferromagnet in 4 of 7, gave moments to 7 of 18 that have no magnetic order, and made weak magnets' moments several times too large. Its competing phases and elements may have used any of our builds. Put on one zero, their energies agreed within 0.13 meV per atom in nine of ten, but about one magnetic run in fifty ended in another state."}, "notes": ["The moments are spins alone, and a site's is that within a sphere whose radius is about 0.4 of its atom's shortest bond.", "The values with spin–orbit coupling rest on a further run, with no atom moved and the spins started along c. All the others leave it out.", "r²SCAN can give a metal moments that are too large, or that the real one lacks, and can choose the wrong order."], "caution": "Some of these results are doubtful; see the notes after them.", "values": {"magnetic_order": "antiferromagnetic", "kind_of_order_is_decided_in_this_method": true, "net_moment_μB_per_formula_unit": 0.0, "site_moments_μB": {"Ti": [0.46, -0.46]}, "with_spin_orbit": {"sizes_of_spin_moments_μB": {"Ti": 0.47}}, "without_it_on_the_same_k_points": {"sizes_of_spin_moments_μB": {"Ti": 0.47}}, "list_of_orders": [{"order": "the ground state's order (spins opposed in none of the Ti–Ti pairs at 2.77 Å, all at 2.83 Å and none at 4.35 Å)", "energy_meV_per_magnetic_atom": -11.4}, {"order": "spins opposed in none of the Ti–Ti pairs at 2.77 Å, all at 2.83 Å and 1/3 at 4.35 Å", "energy_meV_per_magnetic_atom": -9.7}, {"order": "spins opposed in none of the Ti–Ti pairs at 2.77 Å, all at 2.83 Å and 2/3 at 4.35 Å", "energy_meV_per_magnetic_atom": -9.6}, {"order": "parallel spins (0.6 μB on Ti)", "energy_meV_per_magnetic_atom": 0}, {"order": "spins opposed in all of the Ti–Ti pairs at 2.77 Å, none at 2.83 Å and none at 4.35 Å", "energy_meV_per_magnetic_atom": 14.1}]}, "structure": {"cell": {"a": 4.371, "c": 5.531}, "sites": [["Ti", "2g", 0, 0, 0.2553], ["Pd", "1c", "1/3", "2/3", 0], ["Pt", "1f", "2/3", "1/3", 0.5], ["Ga", "1d", "1/3", "2/3", 0.5], ["Ga", "1e", "2/3", "1/3", 0]], "relaxed_in": "r²SCAN", "starting_structure": "a calculated one from the Open Quantum Materials Database"}, "ground_state": {"method": "r²SCAN", "program": "dft", "energy_above_hull_meV_per_atom": 5}, "notes_on_the_results": {"notes": ["By their coarse meshes of k-points, the list's energies can be several meV off.", "Spins are parallel out to 2.71 Å, and opposed in all of the Ti–Ti pairs at 2.82 Å. The spins form (001) layers 2.8 Å apart, two up and two down.", "This is the lowest state found from ten collinear starts. The list's distances and energies, per Ti, are from rougher runs with fewer k-points, on the structure relaxed from parallel spins. With the two compared states relaxed and with the full k-points, this state lies 17.2 meV per Ti below parallel spins. The list leaves out further states, from +2.2 up."]}}